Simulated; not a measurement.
{"formula": "GaS", "space_group": "P6_3/mmc", "property": "the electronic and static permittivities, Born charges and optical vibrations at Γ", "method": {"name": "the dielectric response, starting from the crystal as relaxed in r²SCAN+D3", "program": "our DFT code", "run_in": "r²SCAN+D3", "as_run": ["Our DFT code calculated the response to a field and the vibrations at Γ by perturbation theory in r²SCAN+D3, for the relaxed crystal. The k-mesh may be coarse for the vibrations. It wasn't refined further, since a small error in their forces would change the static permittivity by under 4%."], "by_quantity": ["birefringence: r²SCAN+D3, of the electrons alone, at long wavelengths; in size", "refractive index: r²SCAN+D3, of the electrons alone, at long wavelengths"], "in_general": "Perturbation theory gives the electronic permittivity and, except in most magnets, the Born charges. Where it can't take the ground state's functional, another stands in. Harmonic vibrations give the ions' part. Against measurements, r²SCAN's electronic permittivity was typically 5% off (HSE06's 2%), at worst 31% high or 66% low, and the top frequency 3%. Across 120 crystals, r²SCAN's static permittivity was typically 4% off below 20, and 21% above. Our DFT code gives the electrons' response and force constants. A repeat uses VASP. Our own scripts take slopes where runs give only forces or Berry phases, impose symmetry and sum rules, find the modes, and apply Gonze and Lee's formulas."}, "caution": "Some of these results are doubtful; see the notes after them.", "values": {"electronic_permittivity": 5.85, "static_permittivity": 8.0, "refractive_index": 2.419, "birefringence": 0.327, "lowest_optical_vibration_at_Γ_in_cm⁻¹": 22, "highest_vibration_at_Γ_without_the_longitudinal_shift_in_cm⁻¹": 367, "highest_vibration_at_Γ_with_the_longitudinal_shift_in_cm⁻¹": 367}, "structure": {"cell": {"a": 3.578, "c": 15.553}, "sites": [["Ga", "4f", "1/3", "2/3", 0.1717], ["S", "4f", "1/3", "2/3", 0.603]], "relaxed_in": "r²SCAN+D3", "starting_structure": "a measured one from the Crystallography Open Database"}, "notes_on_the_results": {"notes": ["Our DFT code calculated the response to a field and the vibrations at Γ by perturbation theory in r²SCAN+D3, for the relaxed crystal. The k-mesh may be coarse for the vibrations. It wasn't refined further, since a small error in their forces would change the static permittivity by under 4%.", "Electronic permittivity ε∞, with the ions held: 6.37 in the plane of a and b and 4.82 along c, with a mean of 5.85. Well below the gap and above the vibrations, the mean gives a refractive index of 2.419, and the birefringence is 0.327, with the lower index for a field along c.", "Born charges in e, as means over directions: Ga +1.83 (principal values +0.97, +2.25 and +2.25), S −1.83 (principal values −2.25, −2.25 and −0.97).", "Static permittivity, with the ions free and the cell held: 9.36 in the plane of a and b and 5.29 along c, with a mean of 8.00. Of the 2.15 that the ions add to the mean, 2.00 comes from the vibration at 297 cm⁻¹ (kinetic energy 69% S and 31% Ga). The polar vibrations' mean frequency, weighted by what each adds and taken over inverse squares, is 299 cm⁻¹.", "Optical vibrations at Γ, without the longitudinal shift, in cm⁻¹: 22 (×2), 44, 73 (×2), 75 (×2), 183, 191, 292 (×2), 293 (×2), 297* (×2), 298 (×2), 324*, 342, 365, 367. Those marked * are infrared-active. The lowest one's kinetic energy is 69% Ga and 31% S, and the highest one's 52% Ga and 48% S. With the field that a long polar wave brings, the polar vibrations reach 360 cm⁻¹ at most, so the highest frequency is still the 367 of one that isn't polar."]}, "run_times": {"this_calculation": ["Our DFT code, r²SCAN+D3 DFPT Γ-point phonons, permittivity and Born charges with their ground state (8 atoms, 128 k-points, 128-point k-mesh for the field's response in a reduced basis): 71 s on 16 vCPUs (Intel Xeon)."]}}